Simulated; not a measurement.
{"formula": "SrPtSi", "space_group": "P2_13", "property": "plasma frequency and Fermi velocity", "method": {"name": "r²SCAN", "program": "The DFT code and BoltzTraP2 26.3.1", "known_error": "In our tests on 28 metals, its plasma frequencies missed the measured ones by 13% in the median and were mostly too high, most of all in the magnets Fe and FeSn, at 1.7 and 2.6 times the measured."}, "notes": ["BoltzTraP2 interpolated the bands from 48 irreducible k-points. The sums over the Fermi surface are at 300 K, without spin–orbit coupling. The plasma frequency is Drude's, unscreened. All electrons are taken to have one mean free path λ, which isn't calculated. Correlations that make electrons heavier are left out."], "structure": {"cell": {"a": 6.51}, "sites": [["Sr", "4a", 0.1184, 0.1184, 0.1184], ["Pt", "4a", 0.8385, 0.8385, 0.8385], ["Si", "4a", 0.4091, 0.4091, 0.4091]], "relaxed_in": "r²SCAN", "starting_structure": "a calculated one from the Materials Project"}, "values": {"plasma_frequency_eV": 2.83, "rms_fermi_velocity_1e5_m_per_s": 6.41, "resistivity_times_mean_free_path_1e-16_ohm_m2": 39.7}, "ground_state": {"method": "r²SCAN", "program": "dft", "energy_above_hull_meV_per_atom": 0, "magnetic_order": "none"}, "run_times": {"this_property": ["r²SCAN single point with band energies (12 atoms, 250 k-points, bands at 22 k-points): 17 s on 4 vCPUs (AMD EPYC).", "r²SCAN single point with band energies, 2 runs (12 atoms, 250 k-points): 9 s (bands at 48 k-points) and 28 s (bands at 320 k-points) on 16 vCPUs (AMD EPYC).", "BoltzTraP2, band interpolation and Boltzmann transport, 2 runs (12 atoms, 5 bands): 5 s (22 irreducible k-points) and 5 s (48 irreducible k-points) on 4 vCPUs (AMD EPYC).", "Together these used 12 vCPU-minutes."]}}